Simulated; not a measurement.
{"formula": "LaCuO2", "space_group": "P6_3/mmc", "property": "large polarons", "method": {"name": "r²SCAN, by Fröhlich's model and Feynman's solution of it, from the band masses, the Born charges and the vibrations at Γ", "program": "dft", "known_error": "In our tests on six simple semiconductors and halides, the electrons' coupling lay within 20% of the value that follows from measurements in five (listed by Devreese, arXiv:cond-mat/0004497) and was half of it in CuCl (whose measured phonon we took from memory), and holes, edges of d or f bands and compounds of Pb, Bi or Po weren't tested."}, "notes": ["Masses are in electron masses, at the polar phonons' energy from each band edge, and α is the Fröhlich coupling. The model leaves out short-range forces, which can trap a carrier whatever its α.", "The remaining notes are on the crystal's structure and ground state.", "r²SCAN binds monovalent Cu in oxides too weakly against divalent Cu and the metal, by about 0.1 eV for each Cu atom in our test against measurement. So it makes Cu₂O unstable against CuO and Cu, though the real one is stable.", "r²SCAN puts Cu's and Ag's filled d levels too high, so such a compound's gap is typically 0.8 to 1.5 eV too narrow, and can close."], "values": {"electron_frohlich_coupling": 2.46, "electron_polaron_binding_meV": 114, "electron_polaron_mass_m_e": 1.6, "hole_frohlich_coupling": null, "hole_polaron_binding_meV": null, "hole_polaron_mass_m_e": null, "mean_longitudinal_polar_phonon_meV": 45}, "structure": {"cell": {"a": 3.851, "c": 11.267}, "sites": [["La", "2a", 0, 0, 0], ["Cu", "2c", "1/3", "2/3", 0.25], ["O", "4f", "1/3", "2/3", 0.0907]], "relaxed_in": "r²SCAN", "starting_structure": "a calculated one from the Open Quantum Materials Database"}, "ground_state": {"method": "r²SCAN", "program": "dft", "energy_above_hull_meV_per_atom": 19, "magnetic_order": "none"}, "notes_on_the_results": {"notes": ["ε∞ is 4.57 and ε₀ is 12.2, and 1/ε∞ − 1/ε₀, as a mean over directions, is 0.135. The longitudinal polar modes that screen most lie between 17 and 82 meV. One mean stands for them only roughly.", "Electrons, at M: the conductivity mass is 0.87, and α uses ⟨√m⟩² = 1.0. Summed over the polar modes, α is 2.46, and with a mean phonon of 45 meV the length √(ħ/2mω) is 9.1 Å. The polaron is bound by 114 meV, and its mass is 1.6. With the band's anisotropy, the coupling is taken to add to the polaron's mass as α = 3.01 would in a round band. By direction and band, the masses run from about 0.43 to 2.8 or more, so one mass stands for them only roughly. Another valley at K, 0.13 eV further from the gap, is left out.", "Holes, at Γ: the conductivity mass is 2.5, and α uses ⟨√m⟩² = 3.3, over 2 bands. Summed over the polar modes, α is 4.48, and with a mean phonon of 44 meV the length √(ħ/2mω) is 5.1 Å. The polaron is bound by 213 meV, and its mass is 35. With the band's anisotropy, the coupling is taken to add to the polaron's mass as α = 6.96 would in a round band. The bands' mixing, which is left out, would make the polaron heavier. By direction and band, the masses run from about 0.96 to 18 or more, so one mass stands for them only roughly. The polaron's mass is unsure, since at so strong a coupling it rises steeply with any error in α, and the carrier may trap itself. None of these numbers for the holes counts as a value, since in r²SCAN another valley at K, or a flat stretch of the band, lies within 0.05 eV of their edge, and the model leaves that out."]}, "run_times": {"this_property": ["r²SCAN DFPT Γ-point phonons, permittivity and Born charges with their ground state (8 atoms, 147 k-points, further k-points of its own for the field's response): 25 s on 16 vCPUs (AMD EPYC).", "r²SCAN single point with band energies, 6 runs (8 atoms, 72 k-points): from 8 s (bands at 49 k-points) to 12 s (bands at 29 k-points) on 4 vCPUs (AMD EPYC), summing to 56 s.", "Together these used 10 vCPU-minutes."]}}